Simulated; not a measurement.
{"material": "amorphous SiO₂/largely crystalline HfO₂ with an oxide layer of 50% Tl and 50% Y", "family": "dipole layers between amorphous silica and largely crystalline hafnia", "design": {"dopant": "Y", "codopant": "Tl", "share": 50}, "added_cations_1e14_per_cm2": {"Tl": 3.63, "Y": 3.63}, "method": "Learned potentials made this structure. NEP89 quenched the two films, and PET-MAD relaxed them, and then, with every mass set to 25 u, melted the middle of the stack at 5000 K, held it at 3200 K for 4.5 ps, cooled it to 1400 K in 9 ps and then to 100 K, and relaxed it. r²SCAN at 500 eV (PAW, Γ point, dipole correction) then relaxed it for up to 12 steps, towards 0.12 eV/Å. Atoms tagged 0 stayed where the potentials put them, and those tagged 2 moved as one body. The undoped stacks' and crystalline oxides' values were calculated beforehand in the DFT code, with the same PAW files. A threshold shift is the vacuum step of a blank, which is the same stack with a layer of HfO₂, less this stack's.", "check_against_measurements": "This method missed its check: for six elements, differences between mean shifts were 0.32 V off, where 0.25 was allowed and predicting no change gives 0.44. That supports a large change's direction, and not its size. The other quantities are unchecked. No measured shift was compared for Tl. Measured with Y alone, in other stacks: −0.14 V for 0.1 nm of its oxide, and −0.22 V for 0.7 nm (Zheng et al., IEEE Transactions on Electron Devices, 2022).", "limits": "There is no silicon channel, gate metal or fixed charge, and the layer was put at the interface by hand. The potentials have no explicit long-range electrostatics. PET-MAD's energies favour large dipoles more than r²SCAN's do, so it probably exaggerates differences between layers. The slab's free faces can set its gap. The melt's height is fixed by an assumed volume for each oxide, which the added thickness mostly repeats.", "note": "This is one small glass. Its step scatters from glass to glass by 0.6 to 1.2 V, depending on the layer, so only the mean of many is a prediction. A state's shares are as the DFT code divides it among the atoms, and another division would give other shares.", "zero_of_the_shifts": "The blank only adds HfO₂ to HfO₂, which should shift nothing, yet its vacuum step lies 0.26 ± 0.05 V from that of the stack with no layer, for an unknown cause. So the zero of these shifts is unsure by about that much, and those from the blank were mostly more negative than the measured ones.", "threshold_shift_of_all_cells_V": {"mean": -0.823, "standard_error": 0.08, "cells": 124, "mean_from_the_stack_with_no_layer": -0.56}, "r2SCAN": {"vacuum_step_hafnia_less_silica_eV": -1.558, "slab_gap_eV": 3.908, "highest_filled_state_shares": {"O": 0.74, "Si": 0.02, "Hf": 0.01, "Y": 0.01, "Tl": 0.22}, "lowest_empty_state_shares": {"O": 0.35, "Si": 0.01, "Hf": 0.09, "Y": 0.02, "Tl": 0.53}, "threshold_shift_V": 0.81, "largest_force_left_eV_per_angstrom": 0.224, "dopants": {"Tl": {"effective_coordination_number": 4.46, "oxygen_bond_angstrom": 2.755, "share_of_its_oxygens_on_Si": 0.56, "share_of_its_oxygens_on_Hf": 0.56}, "Y": {"effective_coordination_number": 5.41, "oxygen_bond_angstrom": 2.272, "share_of_its_oxygens_on_Si": 0.45, "share_of_its_oxygens_on_Hf": 0.6}}, "Si_O_Si_bridges": 43, "oxygens_on_one_Si": 10, "O_O_bonds": 0}, "structure_from_the_learned_potentials": {"cell_angstrom": [10.5, 10.5, 29.0], "elements": "O Si Si O Si Si O O O O O O O O Si Si O Si O O Si O Si O O O O O O O O O Si Si Si Si O Si O O O O O O O O O Si Si Si O O Si O Si Si Si O O Si O Si O O O O O O O O Si O O O O Hf O Hf Hf O O Hf O O Hf O O O O O O O O O Hf O O O O Hf Hf O Hf Hf Hf O O Hf O Hf O O Hf Hf Hf O Hf O Hf Hf O Hf O O O O O O O O O O O O Hf O O Hf O O Hf Hf O O Y Y Tl Y O O O Tl Y O O O Tl O Tl O", "tags": "0011110101001001111010101000011110000011100111111000010001011110000010012121122121112112222211121212122112222122222112121111111221211112222112121111111111111111", "positions_angstrom": [[3.792, 8.636, 7.664], [7.759, 6.128, 5.931], [9.246, 1.133, 9.379], [4.285, 7.212, 14.858], [0.058, 8.724, 8.955], [2.183, 9.526, 10.98], [2.529, 9.743, 5.735], [4.172, 5.313, 9.896], [0.84, 8.974, 7.538], [9.634, 10.055, 9.237], [9.82, 1.981, 8.067], [0.315, 0.647, 6.047], [1.178, 8.544, 10.152], [5.934, 2.507, 5.641], [5.158, 8.145, 8.406], [4.948, 8.869, 11.567], [6.827, 6.35, 14.442], [3.183, 1.132, 9.034], [3.326, 8.807, 11.875], [5.305, 6.587, 8.023], [2.844, 2.547, 11.556], [7.894, 6.068, 7.542], [4.543, 5.098, 11.475], [7.062, 10.428, 5.595], [8.753, 4.973, 9.801], [6.581, 5.103, 5.483], [7.075, 1.338, 7.793], [5.059, 8.904, 5.358], [7.426, 7.683, 5.522], [5.2, 8.334, 10.031], [1.94, 5.876, 14.22], [5.892, 3.027, 9.946], [5.827, 7.588, 14.352], [0.003, 4.905, 6.07], [1.467, 10.311, 6.82], [2.9, 5.617, 5.864], [6.392, 8.9, 7.663], [5.436, 4.038, 5.948], [6.069, 4.886, 11.922], [3.498, 3.931, 11.903], [7.702, 1.379, 9.969], [0.161, 3.307, 5.917], [8.515, 2.015, 5.744], [3.882, 6.236, 12.453], [1.37, 2.557, 12.248], [10.005, 1.721, 10.715], [2.706, 2.37, 9.956], [0.322, 1.317, 12.072], [6.163, 1.773, 9.048], [7.073, 1.446, 6.175], [10.377, 5.223, 7.669], [4.625, 1.343, 8.372], [3.629, 8.592, 6.028], [5.753, 8.129, 12.77], [6.535, 8.962, 6.024], [9.963, 1.967, 6.447], [4.356, 5.309, 8.288], [1.187, 10.46, 11.845], [9.2, 5.596, 5.349], [5.237, 1.049, 12.731], [3.125, 10.324, 9.954], [3.529, 5.929, 14.079], [9.917, 1.14, 13.372], [1.372, 5.433, 5.396], [4.016, 4.548, 5.277], [2.956, 5.472, 7.49], [5.168, 4.098, 7.564], [2.117, 0.875, 7.894], [3.702, 1.416, 12.294], [3.246, 7.139, 5.457], [9.157, 5.873, 8.522], [6.28, 2.254, 12.796], [4.233, 7.506, 23.723], [2.497, 3.547, 18.048], [0.736, 10.32, 23.678], [5.836, 0.01, 19.58], [4.264, 9.166, 20.026], [0.735, 3.7, 22.188], [4.236, 8.952, 22.201], [7.655, 3.316, 16.046], [5.987, 5.115, 21.706], [2.465, 5.2, 19.528], [9.497, 4.214, 18.035], [6.41, 1.738, 18.808], [4.234, 3.699, 22.19], [9.622, 6.784, 17.939], [5.066, 0.356, 14.179], [5.987, 10.365, 21.716], [0.734, 5.065, 23.663], [7.733, 10.319, 23.677], [7.737, 5.066, 23.663], [2.485, 5.114, 21.707], [4.222, 3.93, 20.062], [0.08, 2.579, 16.157], [2.513, 10.343, 19.611], [7.732, 2.262, 23.719], [7.837, 0.722, 15.374], [7.732, 7.506, 23.721], [5.886, 4.177, 18.03], [5.984, 6.361, 23.293], [9.039, 2.288, 14.88], [4.233, 2.26, 23.721], [0.735, 8.953, 22.203], [0.491, 2.805, 18.151], [6.01, 0.219, 15.904], [2.486, 2.585, 21.906], [9.485, 7.839, 21.911], [7.735, 8.952, 22.202], [9.484, 10.365, 21.721], [5.978, 5.536, 19.568], [5.984, 7.838, 21.91], [2.484, 10.366, 21.719], [9.484, 6.36, 23.293], [9.483, 1.118, 23.302], [2.484, 6.361, 23.293], [0.742, 9.192, 20.113], [9.452, 5.482, 19.625], [0.735, 2.262, 23.718], [9.636, 0.04, 19.53], [5.984, 1.114, 23.3], [4.009, 1.153, 19.431], [0.762, 7.84, 18.462], [2.226, 6.496, 17.875], [0.999, 1.123, 19.192], [0.699, 3.926, 19.986], [9.732, 9.326, 18.018], [4.789, 1.712, 16.607], [9.484, 2.586, 21.907], [4.239, 10.318, 23.675], [6.378, 8.764, 15.324], [4.236, 5.065, 23.663], [6.034, 6.814, 17.955], [0.76, 6.49, 19.961], [9.129, 1.71, 18.567], [4.445, 2.758, 18.288], [9.485, 5.114, 21.705], [5.983, 2.586, 21.907], [7.733, 3.701, 22.188], [2.485, 7.84, 21.911], [7.768, 6.634, 19.832], [7.707, 3.134, 18.077], [2.484, 1.116, 23.301], [7.726, 9.602, 19.896], [0.735, 7.506, 23.722], [4.124, 7.76, 17.933], [7.663, 3.541, 11.174], [1.07, 5.775, 11.879], [7.774, 8.048, 18.09], [4.125, 6.417, 19.676], [5.598, 10.382, 11.61], [4.317, 4.591, 14.566], [8.232, 9.566, 13.251], [6.474, 4.259, 14.248], [7.736, 4.063, 19.98], [8.534, 3.61, 13.438], [5.857, 9.632, 17.762], [10.337, 5.546, 15.496], [9.676, 7.392, 8.951], [2.821, 2.548, 15.005], [2.348, 9.184, 18.006]]}, "structure_after_r2SCAN": {"cell_angstrom": [10.5, 10.5, 29.0], "elements": "O Si Si O Si Si O O O O O O O O Si Si O Si O O Si O Si O O O O O O O O O Si Si Si Si O Si O O O O O O O O O Si Si Si O O Si O Si Si Si O O Si O Si O O O O O O O O Si O O O O Hf O Hf Hf O O Hf O O Hf O O O O O O O O O Hf O O O O Hf Hf O Hf Hf Hf O O Hf O Hf O O Hf Hf Hf O Hf O Hf Hf O Hf O O O O O O O O O O O O Hf O O Hf O O Hf Hf O O Y Y Tl Y O O O Tl Y O O O Tl O Tl O", "tags": "0011110101001001111010101000011110000011100111111000010001011110000010012121122121112112222211121212122112222122222112121111111221211112222112121111111111111111", "positions_angstrom": [[3.792, 8.636, 7.664], [7.759, 6.128, 5.931], [9.207, 1.107, 9.333], [4.326, 7.625, 14.732], [0.049, 8.732, 8.946], [2.18, 9.592, 10.989], [2.529, 9.743, 5.735], [4.137, 5.352, 9.876], [0.84, 8.974, 7.538], [9.566, 10.024, 9.172], [9.82, 1.981, 8.067], [0.315, 0.647, 6.047], [1.169, 8.61, 10.159], [5.934, 2.507, 5.641], [5.158, 8.145, 8.406], [4.972, 8.983, 11.5], [6.752, 6.476, 14.388], [3.17, 1.217, 9.013], [3.358, 8.908, 11.853], [5.305, 6.587, 8.023], [2.764, 2.742, 11.418], [7.894, 6.068, 7.542], [4.442, 5.222, 11.461], [7.062, 10.428, 5.595], [8.736, 4.992, 9.794], [6.581, 5.103, 5.483], [7.075, 1.338, 7.793], [5.059, 8.904, 5.358], [7.426, 7.683, 5.522], [5.197, 8.366, 10.005], [1.865, 6.52, 14.013], [5.825, 2.974, 9.983], [5.94, 7.837, 14.231], [0.003, 4.905, 6.07], [1.467, 10.311, 6.82], [2.9, 5.617, 5.864], [6.392, 8.9, 7.663], [5.436, 4.038, 5.948], [5.928, 4.86, 11.922], [3.27, 4.166, 11.891], [7.689, 1.384, 9.963], [0.161, 3.307, 5.917], [8.515, 2.015, 5.744], [3.922, 6.47, 12.356], [1.293, 2.647, 12.102], [10.044, 1.668, 10.607], [2.703, 2.547, 9.82], [0.32, 1.349, 11.977], [6.155, 1.736, 9.072], [7.073, 1.446, 6.175], [10.377, 5.223, 7.669], [4.625, 1.343, 8.372], [3.629, 8.592, 6.028], [5.878, 8.295, 12.645], [6.535, 8.962, 6.024], [9.963, 1.967, 6.447], [4.356, 5.309, 8.288], [1.195, 10.49, 11.904], [9.2, 5.596, 5.349], [5.095, 1.094, 12.623], [3.067, 10.461, 9.988], [3.447, 6.375, 13.965], [9.872, 1.232, 13.245], [1.372, 5.433, 5.396], [4.016, 4.548, 5.277], [2.956, 5.472, 7.49], [5.168, 4.098, 7.564], [2.117, 0.875, 7.894], [3.654, 1.642, 12.142], [3.246, 7.139, 5.457], [9.157, 5.873, 8.522], [6.148, 2.223, 13.067], [4.065, 8.175, 23.105], [2.348, 4.137, 17.461], [0.568, 10.99, 23.06], [5.64, 0.607, 18.994], [4.09, 9.818, 19.469], [0.567, 4.37, 21.57], [4.068, 9.621, 21.583], [7.601, 3.562, 15.672], [5.819, 5.785, 21.088], [2.299, 5.831, 18.888], [9.337, 4.808, 17.466], [6.189, 2.408, 18.421], [4.066, 4.369, 21.572], [9.441, 7.386, 17.249], [4.779, 0.227, 13.96], [5.819, 11.034, 21.098], [0.566, 5.735, 23.045], [7.565, 10.989, 23.059], [7.569, 5.736, 23.045], [2.317, 5.783, 21.089], [4.088, 4.56, 19.415], [0.033, 3.078, 15.686], [2.36, 10.899, 18.974], [7.564, 2.931, 23.101], [7.926, 0.908, 15.158], [7.564, 8.176, 23.103], [5.796, 4.812, 17.405], [5.816, 7.031, 22.675], [8.981, 2.554, 14.559], [4.065, 2.929, 23.103], [0.567, 9.623, 21.585], [0.358, 3.401, 17.661], [5.975, 0.748, 15.418], [2.318, 3.255, 21.288], [9.317, 8.508, 21.293], [7.567, 9.622, 21.584], [9.316, 11.035, 21.103], [5.796, 6.196, 18.939], [5.816, 8.508, 21.292], [2.316, 11.036, 21.1], [9.316, 7.03, 22.675], [9.315, 1.788, 22.684], [2.316, 7.031, 22.675], [0.577, 9.771, 19.478], [9.268, 6.142, 19.006], [0.567, 2.931, 23.099], [9.481, 0.589, 18.916], [5.816, 1.784, 22.682], [3.794, 1.713, 18.585], [0.594, 8.432, 17.79], [2.012, 7.044, 17.2], [0.84, 1.694, 18.616], [0.549, 4.563, 19.405], [9.597, 9.933, 17.356], [4.965, 2.443, 15.936], [9.316, 3.256, 21.289], [4.071, 10.987, 23.057], [6.635, 9.028, 15.112], [4.068, 5.735, 23.045], [5.842, 7.443, 17.35], [0.587, 7.12, 19.31], [8.983, 2.304, 18.081], [4.322, 3.406, 17.651], [9.318, 5.783, 21.087], [5.815, 3.256, 21.288], [7.566, 4.37, 21.57], [2.317, 8.509, 21.293], [7.603, 7.281, 19.167], [7.56, 3.689, 17.661], [2.317, 1.786, 22.682], [7.548, 10.224, 19.24], [0.567, 8.176, 23.104], [3.905, 8.262, 17.066], [7.611, 3.648, 11.097], [0.978, 6.027, 11.759], [7.578, 8.675, 17.357], [3.924, 7.053, 18.974], [5.515, 10.538, 11.435], [4.089, 5.008, 14.563], [8.967, 9.436, 13.924], [6.187, 4.387, 14.191], [7.583, 4.735, 19.436], [8.445, 3.806, 13.132], [5.623, 10.257, 17.161], [9.902, 5.971, 15.007], [9.7, 7.376, 8.967], [2.568, 2.908, 14.696], [2.204, 9.736, 17.367]]}, "run_times": ["melt and quench of 2 cells with the learned potential PET-MAD, 64 runs (160 atoms): 2,143 to 5,660 s each on 4 vCPUs (AMD EPYC, Intel Xeon).", "r²SCAN relaxation, 124 runs (160 atoms): 97 to 1,588 s each on 16 vCPUs (AMD EPYC, Intel Xeon).", "HSE06 single point, 4 runs (160 atoms): 531 to 1,010 s each on 16 vCPUs (AMD EPYC, Intel Xeon)."]}